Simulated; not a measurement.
{"formula": "SnGe3O8", "space_group": "Immm", "property": "Raman spectrum", "method": {"name": "harmonic modes at Γ, from force constants, Born charges and Raman tensors by perturbation theory in r²SCAN, with Placzek's formula for a powder's areas at 532 nm and 300 K, off resonance", "program": "The DFT code, with our own scripts for the modes, their symmetries and their areas", "known_error": "In our tests on 40 insulators, half of 110 measured Raman lines were met within 1.4%, and nine in ten within 7%; the line of largest area was the one that is measured strongest in 8 of 10 crystals (whose spectra we took from memory), and no efficiency was set against a measured one."}, "notes": ["Strongest means of largest area. Widths aren't calculated, and a narrow line may stand taller.", "Only a few kinds of bond are examined in naming a mode's motion, so it may also stretch others.", "The values leave out spin–orbit coupling.", "The remaining notes are on the crystal's structure and ground state.", "The gap of an oxide of Zn, Cd, In or tetravalent Sn in r²SCAN is often half the real one."], "caution": "Some of these results are doubtful; see the notes after them.", "values": {"lines_allowed_by_symmetry": 15, "strongest_line_cm-1": 682, "strongest_line_percent_of_area": 55, "strongest_line_efficiency_1e-9_per_cm_per_sr": 50, "total_efficiency_1e-9_per_cm_per_sr": 91, "lines": [{"frequency_cm-1": 148, "symmetry": "B3g", "area_percent_of_strongest": 5, "kinetic_energy_and_motion": "O 100%"}, {"frequency_cm-1": 166, "symmetry": "B2g", "area_percent_of_strongest": "<1", "kinetic_energy_and_motion": "Ge 75%, O 25%"}, {"frequency_cm-1": 268, "symmetry": "B1g", "area_percent_of_strongest": "<1", "kinetic_energy_and_motion": "Ge 99%"}, {"frequency_cm-1": 270, "symmetry": "B2g", "area_percent_of_strongest": "<1", "kinetic_energy_and_motion": "O 76%, Ge 24%"}, {"frequency_cm-1": 317, "symmetry": "B3g", "area_percent_of_strongest": "<1", "kinetic_energy_and_motion": "O 100%"}, {"frequency_cm-1": 397, "symmetry": "Ag", "area_percent_of_strongest": "<1", "kinetic_energy_and_motion": "Ge 99%"}, {"frequency_cm-1": 445, "symmetry": "B3g", "area_percent_of_strongest": "<1", "kinetic_energy_and_motion": "O 100%"}, {"frequency_cm-1": 459, "symmetry": "B2g", "area_percent_of_strongest": 1, "kinetic_energy_and_motion": "O 100%; stretches Ge–O"}, {"frequency_cm-1": 518, "symmetry": "B1g", "area_percent_of_strongest": 2, "kinetic_energy_and_motion": "O 100%; stretches Ge–O"}, {"frequency_cm-1": 578, "symmetry": "Ag", "area_percent_of_strongest": 40, "kinetic_energy_and_motion": "O 100%; stretches Ge–O"}, {"frequency_cm-1": 598, "symmetry": "B2g", "area_percent_of_strongest": 2, "kinetic_energy_and_motion": "O 99%; stretches Ge–O"}, {"frequency_cm-1": 605, "symmetry": "B1g", "area_percent_of_strongest": "<1", "kinetic_energy_and_motion": "O 99%; stretches Ge–O"}, {"frequency_cm-1": 682, "symmetry": "Ag", "area_percent_of_strongest": 100, "kinetic_energy_and_motion": "O 100%; stretches Ge–O"}, {"frequency_cm-1": 763, "symmetry": "Ag", "area_percent_of_strongest": 16, "kinetic_energy_and_motion": "O 100%; stretches Ge–O"}, {"frequency_cm-1": 855, "symmetry": "Ag", "area_percent_of_strongest": 14, "kinetic_energy_and_motion": "O 100%; stretches Ge–O"}], "optical_modes_by_where_symmetry_allows_them": {"Raman": "5Ag + 3B1g + 4B2g + 3B3g", "infrared": "5B1u + 6B2u + 6B3u", "neither Raman nor infrared": "Au"}, "mean_electronic_permittivity": 4.09}, "structure": {"cell": {"a": 5.914, "b": 6.322, "c": 6.424}, "sites": [["Sn", "2a", 0, 0, 0], ["Ge", "2b", 0, 0.5, 0.5], ["Ge", "4f", 0.2527, 0.5, 0], ["O", "4i", 0, 0, 0.3144], ["O", "4j", 0.5, 0, 0.3107], ["O", "8n", 0.2667, 0.1998, 0]], "relaxed_in": "r²SCAN", "starting_structure": "an ordered model of a disordered alloy, made by putting other elements into a structure from the Materials Project or the Crystallography Open Database and relaxing it with the learned potential PET-OMat"}, "ground_state": {"method": "r²SCAN", "program": "dft", "energy_above_hull_meV_per_atom": 42, "magnetic_order": "none"}, "notes_on_the_results": {"notes": ["In the vibration at 682 cm⁻¹, with the largest move of an atom taken as 0.1 Å, the first-order changes of length include −0.05 to +0.09 Å for Ge–O (1.87 to 2.00 Å long, and changing most at 2.00) and −0.10 to +0.08 Å for Sn–O (2.02 Å long).", "With a least direct gap of only 2.10 eV in r²SCAN, the Raman strengths are rough, and in our test a gap of 1.2 eV gave ZnO the wrong strongest line. They grow fast as a gap narrows, so any error in the gap shows in them, and a laser of 2.33 eV that is near the real gap, or above it, gives other strengths, by resonance.", "A separate calculation of its harmonic spectrum, by frozen waves, found no imaginary mode at its own wavevectors."]}, "run_times": {"this_property": ["r²SCAN DFPT Γ-point phonons, permittivity and Born charges with their ground state (12 atoms, 5×5×5 k-mesh, further k-points of its own for the field's response): 95 s on 4 vCPUs (Intel Xeon 6975P-C).", "r²SCAN DFPT Raman tensors and χ⁽²⁾ with their ground state (12 atoms, 5×5×5 k-mesh, 6×6×6 k-mesh for the density and further k-points of its own for the field's response): 1.7 min on 16 vCPUs (AMD EPYC).", "Together these used 34 vCPU-minutes."]}}